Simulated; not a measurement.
{"property": "core-level binding energies and their shifts (XPS)", "surface": "TiN(111), with a full layer of O in the places of the next N, and H on one O in three", "species": "BF3 (boron trifluoride), adsorbed whole. Its B is bonded to 1 O of the surface. It accepts 3 hydrogen bonds.", "structure_from": "r²SCAN+rVV10 in our DFT code relaxed it, after a search with a learned potential. It's the lowest structure found in which the adsorbate stays whole, and its reactions, which may lead lower, weren't searched for. In that functional it lies at -1.49 eV from the clean slab and the free adsorbate.", "series": ["Core levels after adsorption of the compounds MF3 on TiN(111), with a full layer of O in the places of the next N, and H on one O in three, changing the central atom M", "Core levels after adsorption of BF3 on the metals, nitrides and oxides that meet in selective deposition, changing the surface", "Core levels after adsorption of BF3 on TiN(111), changing how the surface is ended"], "slab": "The slab was cut from the bulk crystal, with 7 atomic layers, of which 4 are Ti. The lowest 3 are held at the bulk's places. A held layer of O covers its back. Here its cell has 48 Ti, 36 N, 24 O, 4 H, B and 3 F in all, on 0.93 nm², which makes 1.08 of the added species per nm². The full, ordered layer is an idealised ending.", "definition": "A binding energy is the energy that takes one electron out of that atom's core shell, with the other electrons relaxed and the nuclei held, as in the main line of an X-ray photoelectron spectrum (XPS). It counts from the Fermi level. For a shift from a gas, the clean face's work function is added. A shift is this line less the other, so that a positive one is a higher binding energy. Its initial-state part is the change in the depth of the shell's Kohn–Sham level without a hole, and its final-state part is the rest, which is negative where the hole is better screened. Satellites, multiplets and vibrations are left out.", "method": "Plane-wave PAW DFT in VASP 6.6.1, in r²SCAN, RPBE and PBEsol, all on that one structure, with a cutoff of 450 eV, real-space projectors, Gaussian smearing of 0.15 eV, a shifted 3×3 mesh, and the Coulomb kernel cut off across the vacuum. The PAW files are Ti_sv, N_GW, O, H, B and F. Each energy is the difference of two self-consistent total energies, with and without the hole (ΔSCF). The hole is spherical and has no spin, and the rest of the core is frozen. The runs have no spin. The electron goes to the Fermi level. Our own classical correction, for a charge and its mirror image with the calculated dipole, takes out the repulsion of the hole's periodic images. Charges are Bader's, from critic2, and count the hole's own. They're only a rough guide to a shift, since a hole makes its atom's basin swell, and the border between two atoms of one element moves easily. So a species' gain of Bader electrons overstates what the hole draws from the slab, most of all where its atom is bonded to the surface. A bond here is a distance within about 0.4 Å of the sum of two covalent radii.", "scale": "The calculation gives only differences, so each functional is made to match one measured line of each element, which no shift depends on: B 1s at 199.98 eV in BCl3 gas (as given by Beach, 1985); F 1s at 694.31 eV in HF gas (as given by Beach, 1985); O 1s at 539.9 eV in H2O gas (as given by Ozaki et al., 2016); N 1s at 405.52 eV in NH3 gas (as given by Jana and Herbert, 2023); Ti 2p3/2 at 453.8 eV from the Fermi level in titanium (as given by the X-Ray Data Booklet).", "known_errors": "Our lab check was on faces of metals, clean and with atoms or small molecules. r²SCAN missed 19 measured shifts of the substrate's own top atoms by 0.07 eV on average, or 20% of their mean size (RPBE by 0.06 eV and PBEsol by 0.06 eV), and by 0.1 at most, and had the right sign in 15 of the 15 of 0.2 eV or more. It missed 34 binding energies by 0.20 eV on average, or 0.05% (RPBE by 0.26 eV and PBEsol by 0.27 eV), and by 0.7 at most. In a change of those from one species or surface to another it missed by 0.29 eV, or 23% of the changes' mean size. That met our own marks. It had no case like this one, with such a species on this sort of substrate, so these values' errors may be larger. The scale of Ti is set in a metallic crystal, and carries over to other materials less well. On such scales r²SCAN's binding energies of gases were off from measurements by -0.1 to +0.1 eV for Sn, -1.2 to -0.3 eV for Ti, -1.1 to -0.3 eV for Cr, +0.3 to +0.4 eV for Fe and +0.2 to +0.9 eV for Co (at most 0.3%), and no other element was tested. A distance between such a line and another element's has that error too, and shifts between like compounds should be surer. On the molecules by which we chose the PAW files, r²SCAN's shifts differed on average from those of all-electron PySCF, whose whole core relaxes, by 0.10 eV for B (3%; 5 molecules; 0.12 eV in the final-state part alone), 0.03 eV for F (3%; 8 molecules; 0.01 eV in the final-state part alone), 0.03 eV for O (2%; 8 molecules; 0.05 eV in the final-state part alone), 0.04 eV for N (1%; 8 molecules; 0.02 eV in the final-state part alone) and 0.09 eV for Ti (3%; 3 molecules; 0.10 eV in the final-state part alone). In tests on Al, Cu or Ru, a line moved by 0.02 eV on average and 0.07 at most with the holes twice as far apart, at the same coverage (6 holes, in PBEsol); by 0.01 eV on average and 0.02 at most with a finer k-mesh (6 holes, in PBEsol); by 0.04 eV on average and 0.14 at most with a cutoff of 600 eV and exact projectors (6 holes, in r²SCAN). At the top of a tall species the holes' distance moved one by 0.11 eV. No thicker slab of a metal was tested. No shift of a surface species from a free molecule was checked against measurements, and such a one also has the error of the face's vacuum level. The lines are for this coverage, and include the field of the species in the other cells. In three PBEsol tests outside metals, a quarter of the coverage moved a line by 0.14 to 0.37 eV, or 14 to 27% of the species' change to the vacuum level. A line also depends on its structure: bonds 0.02 Å shorter moved one molecule's Hf 4f by 0.22 eV.", "substrate": {"about": "Its own lines are of a hole in a supercell of 128 atoms of the bulk crystal, at the slab's calculated lattice. The scales' crystals have lattices of their own, so even a pure metal's line can differ a little from the one that sets its scale.", "binding_energy_eV": {"Ti 2p3/2": {"r²SCAN": 454.73, "RPBE": 454.75, "PBEsol": 454.76}, "N 1s": {"r²SCAN": 397.22, "RPBE": 397.22, "PBEsol": 397.43}}, "clean_face's_work_function_eV": {"r²SCAN": 3.48, "RPBE": 3.35, "PBEsol": 3.56}, "work_function_with_the_species_in_r²SCAN_eV": 5.03}, "lines": [{"line": "B 1s", "atom": "B1", "which_is": "B in BF3, bonded to 3 F, and to O of the surface", "atoms_like_it_with_itself": 1, "bond_lengths_ang": {"F": [1.39, 1.39, 1.39], "surface O": [1.52]}, "height_over_the_clean_face's_outermost_heavy_atom_ang": 1.5, "binding_energy_eV": {"r²SCAN": 194.17, "RPBE": 194.18, "PBEsol": 194.02}, "shifts": [{"from": "free BF3's B bonded to 3 F", "eV": {"r²SCAN": -5.26, "RPBE": -5.25, "PBEsol": -5.17}, "initial-state_part_in_r²SCAN_eV": -1.99, "final-state_part_in_r²SCAN_eV": -3.27}], "in_r²SCAN": {"bader_charge_without_and_with_the_hole_e": [2.46, 2.26], "species'_gain_of_bader_electrons_with_the_hole": 0.57, "correction_for_the_hole's_images_already_included_eV": -0.14}}, {"line": "F 1s", "atom": "F2", "which_is": "F in BF3, bonded to B", "atoms_like_it_with_itself": 3, "bond_lengths_ang": {"B": [1.39]}, "hydrogen_bonds": ["accepted from O, 1.76 Å from the H"], "height_over_the_clean_face's_outermost_heavy_atom_ang": 2.0, "binding_energy_eV": {"r²SCAN": 686.23, "RPBE": 686.09, "PBEsol": 686.16}, "shifts": [{"from": "free BF3's F bonded to B", "eV": {"r²SCAN": -5.1, "RPBE": -5.18, "PBEsol": -5.07}, "initial-state_part_in_r²SCAN_eV": -2.66, "final-state_part_in_r²SCAN_eV": -2.44}], "in_r²SCAN": {"bader_charge_without_and_with_the_hole_e": [-0.84, -0.02], "species'_gain_of_bader_electrons_with_the_hole": 0.18, "correction_for_the_hole's_images_already_included_eV": -0.21}}, {"line": "O 1s", "atom": "O3", "which_is": "surface O bonded to 3 Ti, and to B of the species", "atoms_like_it_with_itself": 1, "bond_lengths_ang": {"Ti": [2.09, 2.09, 2.1], "species B": [1.52]}, "height_over_the_clean_face's_outermost_heavy_atom_ang": 0.0, "binding_energy_eV": {"r²SCAN": 531.46, "RPBE": 531.3, "PBEsol": 531.52}, "in_r²SCAN": {"bader_charge_without_and_with_the_hole_e": [-1.43, -0.89], "correction_for_the_hole's_images_already_included_eV": -0.02}}], "agreement_of_the_functionals": {"shifts_whose_sign_they_agree_on": 2, "shifts_whose_sign_they_disagree_on": 0, "their_mean_span": "0.10 eV, or 2% of the shifts' mean size"}, "clean_face's_top_atoms'_binding_energies_in_r²SCAN_eV": ["O bonded to H and 3 Ti, 0.0 Å deep: 532.67", "O bonded to 3 Ti, 0.1 Å deep: 530.14"], "structure": {"about": "In Å, with z along the outward normal. The atoms with lines are numbered, and the rest of the species and the slab's nearest atoms follow.", "cell_ang": [[10.347, 0.0, 0.0], [-5.174, 8.961, 0.0], [0.0, 0.0, 22.0]], "atoms": ["B1 0.00 0.00 0.00", "F2 -1.15 0.65 0.45", "O3 0.00 0.00 -1.52", "F 1.14 0.67 0.45", "F 0.02 -1.32 0.45", "H 2.35 1.36 -0.62", "H 0.00 -2.73 -0.62", "H -2.36 1.36 -0.62", "Ti -1.72 -0.06 -2.71", "Ti 0.91 -1.46 -2.70", "Ti 0.81 1.53 -2.70", "O 2.58 1.49 -1.56", "O 0.00 -2.98 -1.56", "O -2.58 1.49 -1.56", "N -0.86 -1.50 -3.86", "N -0.87 1.50 -3.86", "N 1.73 0.01 -3.86", "O 2.58 -1.49 -1.66", "O 0.00 2.98 -1.66", "O -2.58 -1.49 -1.66", "Ti 0.00 0.00 -5.09"]}, "run_times": ["the ground state of a slab in VASP, in PBEsol and then RPBE and then r²SCAN (116 atoms): 2,950 s on 16 vCPUs (AMD EPYC).", "a core hole of a slab in VASP, in PBEsol and then RPBE and then r²SCAN, 3 runs (116 atoms): 2,124 to 3,175 s each on 16 vCPUs (AMD EPYC, Intel Xeon)."]}